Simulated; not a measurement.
{"formula": "RhGe4P4", "space_group": "P1", "property": "electric field gradients and quadrupole couplings", "method": {"name": "r²SCAN", "program": "dft", "known_error": "In our tests on 74 crystals, 83 quadrupole couplings of various elements lay typically 10% from the measured ones, and within 25% four times in five, though small ones can be far off."}, "notes": ["The gradients are for atoms at rest. Vzz is the tensor's principal value of largest size. A coupling is the size of eQVzz/h, for the isotope's tabulated quadrupole moment Q (Stone, IAEA, INDC(NDS)-0833, 2021). A site's number counts its element's sites in the structure's order.", "At Rh, P1, P2, P3 and P4, a coarser mesh of k-points may change the gradient by up to a quarter, or by 0.04 × 10²¹ V/m² where it is small."], "caution": "Some of these results are doubtful; see the notes after them.", "values": {"sites": {"Rh": {"Vzz_1e21_V_per_m2": 2.23, "asymmetry": 0.86}, "Ge1": {"Vzz_1e21_V_per_m2": 3.75, "asymmetry": 0.14, "Vzz_axis": "at 80° to its shortest bond (to P)", "isotope": "73Ge", "quadrupole_coupling_size_MHz": 17.8, "highest_NQR_line_MHz": 2.96}, "Ge2": {"Vzz_1e21_V_per_m2": -10.6, "asymmetry": 0.62, "Vzz_axis": "towards a neighbouring Rh", "isotope": "73Ge", "quadrupole_coupling_size_MHz": 50.1, "highest_NQR_line_MHz": 8.09}, "Ge3": {"Vzz_1e21_V_per_m2": -9.38, "asymmetry": 0.28, "Vzz_axis": "towards a neighbouring Rh", "isotope": "73Ge", "quadrupole_coupling_size_MHz": 44.5, "highest_NQR_line_MHz": 7.36}, "Ge4": {"Vzz_1e21_V_per_m2": -10.3, "asymmetry": 0.2, "Vzz_axis": "towards a neighbouring Rh", "isotope": "73Ge", "quadrupole_coupling_size_MHz": 48.7, "highest_NQR_line_MHz": 8.09}, "P1": {"Vzz_1e21_V_per_m2": -2.62, "asymmetry": 0.48}, "P2": {"Vzz_1e21_V_per_m2": -2.73, "asymmetry": 0.73}, "P3": {"Vzz_1e21_V_per_m2": 3.67, "asymmetry": 0.44}, "P4": {"Vzz_1e21_V_per_m2": 2.7, "asymmetry": 0.65}}}, "structure": {"cell": {"a": 5.126, "b": 5.859, "c": 6.358, "alpha": 84.93, "beta": 68.49, "gamma": 70.4}, "sites": [["Rh", "1a", 0, 0, 0], ["Ge", "1a", 0.2359, 0.3349, 0.4261], ["Ge", "1a", 0.355, 0.5805, 0.8817], ["Ge", "1a", 0.669, 0.7638, 0.2254], ["Ge", "1a", 0.8382, 0.9659, 0.6856], ["P", "1a", 0.1566, 0.0086, 0.3105], ["P", "1a", 0.3286, 0.2146, 0.7624], ["P", "1a", 0.6328, 0.3939, 0.1181], ["P", "1a", 0.7646, 0.6328, 0.5656]], "relaxed_in": "r²SCAN", "starting_structure": "a calculated one from the Open Quantum Materials Database"}, "ground_state": {"method": "r²SCAN", "program": "dft", "energy_above_hull_meV_per_atom": 81, "magnetic_order": "none"}, "notes_on_the_results": {"notes": ["By Löwdin's projections, Ge2's p orbital along the axis of Vzz holds 0.96 electrons, and the two across it 0.76 each on average; Ge3's p orbital along the axis of Vzz holds 0.96 electrons, and the two across it 0.76 each on average; Ge4's p orbital along the axis of Vzz holds 0.97 electrons, and the two across it 0.76 each on average. These counts move charge from anions to cations, so they compare only between sites with like neighbours, and to about 0.03 electron. In our tests such counts followed large changes of a gradient, but not always those of about 10%.", "Where the asymmetry is near 1, Vzz's sign and axis say little."]}, "run_times": {"this_property": ["r²SCAN single point with electric field gradients, 2 runs (9 atoms): 48 s (1,287 k-points) and 98 s (2,704 k-points) on 16 vCPUs (AMD EPYC).", "r²SCAN single point (9 atoms, 560 k-points): 33 s on 16 vCPUs (AMD EPYC).", "Together these used 48 vCPU-minutes."]}}